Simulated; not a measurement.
{"formula": "MnAuAl", "space_group": "P6_3/mmc", "property": "electric field gradients and quadrupole couplings", "method": {"name": "r²SCAN", "program": "dft", "known_error": "These runs use the DFT code's usual PAW data, as the ground state did."}, "notes": ["The gradients are for atoms at rest. Vzz is the tensor's principal value of largest size. A coupling is the size of eQVzz/h, for the isotope's tabulated quadrupole moment Q (Stone, IAEA, INDC(NDS)-0833, 2021).", "Spin–orbit coupling is left out, which can move the gradients at and beside Au. In our tests it moved some heavy elements' by next to nothing, and Bi's in Bi₂Se₃ by over half.", "The gradients are those of the magnetic state, whose order, uneven filling of the orbitals or slight distortion can give a site a gradient or an asymmetry that the structure's symmetry forbids. Where it makes a site's atoms differ, the largest is given. An NQR line leaves out the hyperfine field of that order, which would split it.", "The remaining notes are on the crystal's structure and ground state.", "r²SCAN can give a metal moments that are too large, or that the real one lacks, and can choose the wrong order.", "r²SCAN's large moments on Mn made several metals' volumes over 5% too large in our tests."], "caution": "Some of these results are doubtful; see the notes after them.", "structure": {"cell": {"a": 4.4, "c": 5.673}, "sites": [["Mn", "2a", 0, 0, 0], ["Au", "2c", "1/3", "2/3", 0.25], ["Al", "2d", "1/3", "2/3", 0.75]], "relaxed_in": "r²SCAN", "starting_structure": "a calculated one from the Alexandria database"}, "values": {"sites": {"Mn": {"Vzz_1e21_V_per_m2": -1.99, "asymmetry": 0.22, "isotope": "55Mn", "quadrupole_coupling_size_MHz": 15.9, "highest_NQR_line_MHz": 4.71}, "Au": {"Vzz_1e21_V_per_m2": 19.8, "asymmetry": 0.18, "Vzz_axis": "along c (towards a neighbouring Al)", "isotope": "197Au", "quadrupole_coupling_size_MHz": 261, "highest_NQR_line_MHz": 131}, "Al": {"Vzz_1e21_V_per_m2": 3.15, "asymmetry": 0.05, "isotope": "27Al", "quadrupole_coupling_size_MHz": 11.2, "highest_NQR_line_MHz": 3.35}}}, "ground_state": {"method": "r²SCAN", "program": "dft", "energy_above_hull_meV_per_atom": 9, "magnetic_order": "antiferromagnetic"}, "notes_on_the_results": {"notes": ["By Löwdin's projections in the DFT code, Au's d orbitals hold 9.58 electrons, and dxy + dx²−y² − (dxz + dyz)/2 − dz² is −0.03, with z along the axis of Vzz. These counts move charge from anions to cations, so they compare only between sites with like neighbours, and to about 0.03 electron. A positive imbalance makes Vzz more positive, but uneven p orbitals, which aren't counted, often outweigh it.", "The gradient at Au is less sure than the known error says. Those of linear gold(I) were 11 to 38% too small, and those of square-planar gold(III) up to 1.9 mm/s off, most of all where the measured one is near zero.", "At Mn and Al, a coarser mesh of k-points may change the gradient by up to a quarter, or by 0.04 × 10²¹ V/m² where it is small.", "The remaining notes are on the crystal's structure and ground state.", "In its magnetic order, a distortion strains the crystal by up to 0.2% and shifts atoms by up to 0.01 Å, which is averaged out in the structure that is given."]}, "run_times": {"this_property": ["r²SCAN single point with electric field gradients (12 atoms, 960 k-points, spin-polarised): 24 s on 16 vCPUs (Intel Xeon).", "r²SCAN single point with electric field gradients on a coarser k-mesh as a check (12 atoms, 480 k-points, spin-polarised): 53 s on 4 vCPUs (Intel Xeon).", "r²SCAN single point (12 atoms, 480 k-points, spin-polarised): 36 s on 16 vCPUs (AMD EPYC).", "Together these used 20 vCPU-minutes."]}}